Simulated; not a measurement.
{"property": "core-level binding energies and their shifts (XPS)", "surface": "4H-SiC(0001), with one H on each top Si atom", "species": "F2 (fluorine), after a reaction on the surface. It is split into F (bonded to the surface's Si) and HF (with H from the slab, with no bond to the surface). Within the adsorbate 1 F–F bond opened. Within the slab 1 Si–H bond opened.", "structure_from": "r²SCAN+rVV10 in our DFT code relaxed it, after a search with a learned potential. That search was for the whole adsorbate and met this product on the way, so other products may lie lower, and the barrier to it wasn't calculated. In that functional it lies at -7.27 eV from the clean slab and the free adsorbate.", "series": ["Core levels of the products of the adsorption of fluorinating gases on 4H-SiC(0001), with one H on each top Si atom, changing the gas"], "slab": "The slab was cut from the bulk crystal, with 4 bilayers and an H-capped back. The lowest bilayer and its H are held. Here its cell has 48 C, 48 Si, 24 H and 2 F in all, on 0.98 nm², which makes 1.02 of the added species per nm². It ends on a hexagonally stacked bilayer, which is one of this polytype's two sorts of terrace.", "definition": "A binding energy is the energy that takes one electron out of that atom's core shell, with the other electrons relaxed and the nuclei held, as in the main line of an X-ray photoelectron spectrum (XPS). It counts from the clean face's vacuum level, with the substrate's own lines held where they are on the clean face, as spectra are aligned in practice. A measured spectrum counts from the sample's Fermi level, and so lies several eV lower, so it's the distances between the lines here, the substrate's included, that compare with one. A shift is this line less the other, so that a positive one is a higher binding energy. Its initial-state part is the change in the depth of the shell's Kohn–Sham level without a hole, and its final-state part is the rest, which is negative where the hole is better screened. Satellites, multiplets and vibrations are left out.", "method": "Plane-wave PAW DFT in VASP 6.6.1, in r²SCAN, HSE06 and PBEsol, all on that one structure, with a cutoff of 450 eV, real-space projectors, Gaussian smearing of 0.05 eV, the Γ point, and the Coulomb kernel cut off across the vacuum. The PAW files are C, Si_GW, H and F. Each energy is the difference of two self-consistent total energies, with and without the hole (ΔSCF). The hole is spherical and has no spin, and the rest of the core is frozen. The runs have no spin. The electron leaves the slab. Our own classical correction turns the thin slab, with a hole in every cell, into a thick solid with one hole. It treats the hole as a charge in a layered dielectric (after Komsa and Pasquarello, Phys. Rev. Lett. 110, 095505, 2013), whose permittivity is the slab's own answer to a field in r²SCAN. With a hole the bands' fillings are held, with few or no empty bands, so VASP's warnings of too few bands and of their order are expected. The energy is minimised until a step gains under 3 meV, or for at most 16 steps (twice, if those still gain over 30), in PBEsol from the ground state's orbitals, and then in each other functional from the last one's. That aims at the state which grows out of the ground state, though where the hole pulls an empty level down, electrons can drift into it. Charges are Bader's, from critic2, and count the hole's own. They're only a rough guide to a shift, since a hole makes its atom's basin swell, and the border between two atoms of one element moves easily. So a species' gain of Bader electrons overstates what the hole draws from the slab, most of all where its atom is bonded to the surface. A bond here is a distance within about 0.4 Å of the sum of two covalent radii.", "scale": "The calculation gives only differences, so each functional is made to match one measured line of each element, which no shift depends on: F 1s at 694.31 eV in HF gas (as given by Beach, 1985); Si 2p3/2 at 107.1 eV in SiH4 gas (our estimate from the 107.3 eV that Ozaki et al., 2016 give for Si 2p, which we take for the doublet's centre); C 1s at 290.84 eV in CH4 gas (as given by Wang and Chong, 2025).", "known_errors": "Our lab check was on bare and ended faces of Si, Ge, diamond and SiC, small organic molecules on Si and Ge, and bare III–V faces. r²SCAN missed 31 measured shifts between two lines of one element in one sample by 0.12 eV on average, or 25% of their mean size (HSE06 by 0.12 eV and PBEsol by 0.14 eV), and by 0.6 at most, and had the right sign in 24 of the 25 of 0.2 eV or more. It missed 6 distances between lines of unlike elements by 0.17 eV on average, or 0.06% (HSE06 by 0.16 eV and PBEsol by 0.24 eV), and by 0.3 at most. In a change of those from one species or surface to another it missed by 0.23 eV, or 25% of the changes' mean size. That met our own marks. On the molecules by which we chose the PAW files, r²SCAN's shifts differed on average from those of all-electron PySCF, whose whole core relaxes, by 0.03 eV for F (3%; 8 molecules; 0.01 eV in the final-state part alone), 0.18 eV for Si (7%; 6 molecules; 0.11 eV in the final-state part alone) and 0.05 eV for C (1%; 10 molecules; 0.03 eV in the final-state part alone). In tests on a few insulators and semiconductors, a line moved by 0.03 eV on average and 0.16 at most with the holes twice as far apart, at the same coverage (21 holes, in PBEsol); by 0.03 eV on average and 0.10 at most with a thicker slab (9 holes, in PBEsol); by 0.01 eV on average and 0.08 at most with a finer k-mesh (15 holes, in PBEsol); by 0.03 eV on average and 0.13 at most with a cutoff of 600 eV and exact projectors (9 holes, in r²SCAN). Between our thin slabs of one compound, the distance of the substrate's own lines from each other varies by up to about 0.4 eV (0.7 in SrTiO₃). No shift of a surface species from a free molecule was checked against measurements, and such a one also has the error of the face's vacuum level. The lines are for this coverage, and include the field of the species in the other cells. In three PBEsol tests outside metals, a quarter of the coverage moved a line by 0.14 to 0.37 eV, or 14 to 27% of the species' change to the vacuum level. A line also depends on its structure: bonds 0.02 Å shorter moved one molecule's Hf 4f by 0.22 eV.", "substrate": {"about": "Its own lines are of a hole on one atom near the clean slab's middle, which is only 4 Å under its outermost atoms, moved by their initial-state shifts to the mean of that element's atoms there.", "binding_energy_eV": {"Si 2p3/2": {"r²SCAN": 105.63, "HSE06": 105.64, "PBEsol": 105.58}, "C 1s": {"r²SCAN": 287.96, "HSE06": 288.04, "PBEsol": 288.17}}, "electronic_permittivity_in_the_slab's_middle_in_r²SCAN": 6.7, "change_of_the_vacuum_level_from_the_clean_face's_in_r²SCAN_eV": 0.73}, "lines": [{"line": "F 1s", "atom": "F1", "which_is": "F, bonded to Si of the surface", "atoms_like_it_with_itself": 1, "bond_lengths_ang": {"surface Si": [1.62]}, "hydrogen_bonds": ["accepted from F, 1.79 Å from the H"], "height_over_the_clean_face's_outermost_heavy_atom_ang": 1.6, "binding_energy_eV": {"r²SCAN": 691.43, "HSE06": 691.29, "PBEsol": 691.33}, "shifts": [{"from": "free F2's F bonded to F", "eV": {"r²SCAN": -5.32, "HSE06": -5.44, "PBEsol": -5.51}, "initial-state_part_in_r²SCAN_eV": -2.52, "final-state_part_in_r²SCAN_eV": -2.8}], "in_r²SCAN": {"bader_charge_without_and_with_the_hole_e": [-0.86, -0.05], "species'_gain_of_bader_electrons_with_the_hole": 0.17, "correction_for_the_hole's_images_already_included_eV": 3.18}}, {"line": "F 1s", "atom": "F2", "which_is": "F in HF (which has no bond to the surface), bonded to H", "atoms_like_it_with_itself": 1, "bond_lengths_ang": {"H": [0.93]}, "hydrogen_bonds": ["donated to F, 1.79 Å from the H"], "height_over_the_clean_face's_outermost_heavy_atom_ang": 3.6, "binding_energy_eV": {"r²SCAN": 691.52, "HSE06": 691.49, "PBEsol": 691.44}, "shifts": [{"from": "free F2's F bonded to F", "eV": {"r²SCAN": -5.23, "HSE06": -5.24, "PBEsol": -5.4}, "initial-state_part_in_r²SCAN_eV": -4.16, "final-state_part_in_r²SCAN_eV": -1.07}], "in_r²SCAN": {"bader_charge_without_and_with_the_hole_e": [-0.79, 0.02], "species'_gain_of_bader_electrons_with_the_hole": 0.07, "correction_for_the_hole's_images_already_included_eV": 3.79}}, {"line": "Si 2p3/2", "atom": "Si3", "which_is": "surface Si bonded to 3 C, and to F of the species", "atoms_like_it_with_itself": 1, "bond_lengths_ang": {"C": [1.86, 1.86, 1.86], "species F": [1.62]}, "height_over_the_clean_face's_outermost_heavy_atom_ang": -0.1, "binding_energy_eV": {"r²SCAN": 106.46, "HSE06": 106.47, "PBEsol": 106.34}, "shifts": [{"from": "the substrate's own line", "eV": {"r²SCAN": 0.83, "HSE06": 0.83, "PBEsol": 0.76}, "initial-state_part_in_r²SCAN_eV": 0.43, "final-state_part_in_r²SCAN_eV": 0.4}], "in_r²SCAN": {"bader_charge_without_and_with_the_hole_e": [2.9, 2.13], "correction_for_the_hole's_images_already_included_eV": 2.95}}], "agreement_of_the_functionals": {"shifts_whose_sign_they_agree_on": 3, "shifts_whose_sign_they_disagree_on": 0, "their_mean_span": "0.15 eV, or 4% of the shifts' mean size"}, "clean_face's_top_atoms'_binding_energies_in_r²SCAN_eV": ["Si bonded to H and 3 C, 0.0 Å deep: 105.52"], "structure": {"about": "In Å, with z along the outward normal. The atoms with lines are numbered, and the rest of the species and the slab's nearest atoms follow.", "cell_ang": [[10.652, 0.0, 0.0], [-5.326, 9.225, 0.0], [0.0, 0.0, 23.0]], "atoms": ["F1 0.00 0.00 0.00", "F2 -0.92 -1.53 2.04", "Si3 0.00 -0.01 -1.62", "H -0.57 -0.95 1.41", "C 1.77 -0.01 -2.18", "C -0.89 -1.54 -2.18", "C -0.89 1.53 -2.18", "H -2.68 -1.55 -0.07", "H 0.00 -3.09 -0.07", "Si 1.77 -0.01 -4.08", "Si -0.89 -1.55 -4.08", "Si -0.89 1.53 -4.08", "C 0.00 -0.01 -4.71", "Si 0.00 3.07 -1.56", "Si 2.66 -1.55 -1.56", "Si 2.66 1.53 -1.56", "Si -2.67 -1.54 -1.56", "Si -2.67 1.53 -1.56", "Si 0.00 -3.09 -1.56", "H -0.01 3.08 -0.07", "H 2.66 -1.55 -0.07", "H 2.67 1.53 -0.07", "H -2.67 1.53 -0.07"]}, "run_times": ["the ground state of a slab in VASP, in PBEsol and then r²SCAN and then HSE06, with its answer to a field (122 atoms): 766 s on 16 vCPUs (AMD EPYC).", "a core hole of a slab in VASP, in PBEsol and then r²SCAN and then HSE06, 3 runs (122 atoms): 446 to 521 s each on 16 vCPUs (AMD EPYC, Intel Xeon)."]}